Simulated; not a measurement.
{"formula": "Fr3Ru2O8", "space_group": "R-3m", "property": "electric field gradients and quadrupole couplings", "method": {"name": "r²SCAN", "program": "dft", "known_error": "In our tests on 74 crystals, none a known magnet or with a U, 83 quadrupole couplings lay typically 10% from the measured ones, but small ones can be far off, and in four salts with nearly degenerate d orbitals Fe's Mössbauer splittings were mostly 1.6 to 3 times too large."}, "notes": ["The gradients are for atoms at rest. Vzz is the tensor's principal value of largest size. A coupling is the size of eQVzz/h, for the isotope's tabulated quadrupole moment Q (Stone, IAEA, INDC(NDS)-0833, 2021). A site's number counts its element's sites in the structure's order.", "We haven't compared a gradient at Fr1 and Fr2 with measurement, so the known error doesn't cover it.", "The gradients are those of the magnetic state, whose order, uneven filling of the orbitals or slight distortion can give a site a gradient or an asymmetry that the structure's symmetry forbids. Where it makes a site's atoms differ, the largest is given. An NQR line leaves out the hyperfine field of that order, which would split it.", "The values leave out spin–orbit coupling.", "The remaining notes are on the crystal's structure and ground state.", "Nearly all the compounds of Fr from which the hull is built are copies of like elements' compounds, so a missing competing phase is likelier than usual.", "Without a U, r²SCAN can turn an insulating oxide or halide with moments into a metal.", "The magnetic orders were compared without spin–orbit coupling, which is strong on Ru, and can change which is lowest.", "r²SCAN can give a metal moments that are too large, or that the real one lacks, and can choose the wrong order."], "caution": "Some of these results are doubtful; see the notes after them.", "values": {"sites": {"Fr1": {"Vzz_1e21_V_per_m2": -20.3, "asymmetry": 0.06}, "Fr2": {"Vzz_1e21_V_per_m2": 2.79, "asymmetry": 0.87}, "Ru": {"Vzz_1e21_V_per_m2": 6.38, "asymmetry": 0.0, "isotope": "101Ru", "quadrupole_coupling_size_MHz": 70.9, "highest_NQR_line_MHz": 21.3}, "O1": {"Vzz_1e21_V_per_m2": 7.99, "asymmetry": 0.44, "Vzz_axis": "along c (towards a neighbouring Ru)", "isotope": "17O", "quadrupole_coupling_size_MHz": 4.95, "highest_NQR_line_MHz": 1.43}, "O2": {"Vzz_1e21_V_per_m2": 8.42, "asymmetry": 0.48, "Vzz_axis": "towards a neighbouring Ru", "isotope": "17O", "quadrupole_coupling_size_MHz": 5.21, "highest_NQR_line_MHz": 1.5}}}, "structure": {"cell": {"a": 6.49, "c": 23.836}, "sites": [["Fr", "3a", 0, 0, 0], ["Fr", "6c", 0, 0, 0.2038], ["Ru", "6c", 0, 0, 0.408], ["O", "6c", 0, 0, 0.335], ["O", "18h", 0.1465, 0.8535, 0.567]], "relaxed_in": "r²SCAN", "starting_structure": "a guess, made by putting other elements into another crystal's structure, with its cell estimated from like compounds, by learned potentials and a fit to DFT's volumes"}, "ground_state": {"method": "r²SCAN", "program": "dft", "energy_above_hull_meV_per_atom": 0, "magnetic_order": "ferromagnetic", "kind_of_order_is_decided_in_this_method": false}, "notes_on_the_results": {"notes": ["By Löwdin's projections, O1's p orbital along the axis of Vzz holds 1.44 electrons, and the two across it 1.68 each on average; O2's p orbital along the axis of Vzz holds 1.44 electrons, and the two across it 1.69 each on average. These counts move charge from anions to cations, so they compare only between sites with like neighbours, and to about 0.03 electron. In our tests such counts followed large changes of a gradient, but not always those of about 10%.", "At Fr1, Fr2 and Ru, a coarser mesh of k-points may change the gradient by up to a quarter, or by 0.04 × 10²¹ V/m² where it is small.", "Where the asymmetry is near 1, Vzz's sign and axis say little.", "The remaining notes are on the crystal's structure and ground state.", "The magnetic order is undecided, since the lowest states are too close to rank with confidence.", "A distortion to a lower symmetry strains the crystal by up to 0.3% and shifts atoms by up to 0.06 Å, which is averaged out in the structure that is given."]}, "run_times": {"this_property": ["r²SCAN single point with electric field gradients, 2 runs (13 atoms, spin-polarised): 60 s (320 k-points) and 3.4 min (700 k-points) on 16 vCPUs (Intel Xeon).", "r²SCAN single point (13 atoms, 320 k-points, spin-polarised): 1.7 min on 16 vCPUs (Intel Xeon).", "Together these used 98 vCPU-minutes."]}}